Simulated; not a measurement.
{"formula": "Tl6TeO12", "space_group": "R-3", "property": "orbital make-up of the electronic states", "method": {"name": "r²SCAN, with Löwdin's projections of the states", "program": "our DFT code", "known_error": "In our tests on 61 crystals, our DFT code and VASP agreed within 0.05 eV on a centre and 1 point on a share nine times in ten, but another choice of orbitals often changes a share by 10 to 60% of itself, and typically moves a centre by 0.1 eV, or by 0.3 for an early metal's d and 0.7 for a metal's p."}, "notes": ["Our DFT code projects the states on free atoms' orbitals, made orthogonal by Löwdin's method, and our own script averages over energy, so counts and shares are approximate.", "A shell's centre is the mean energy of the middle 80% of its filled states, over all its element's atoms, and its marks are the means around their 10% and 90% points. Its count includes its share of the bonds, so a formally empty shell has one too.", "What a shell has below the lowest energy that is counted, as in the 2s bands of N, O and F, is left out, so its count can be short.", "Energies are from the valence-band top, and states are counted down to −12 eV, or −17 for Tl 6s and Te 5s. A shell may have gaps between its marks, so its centre is a mean and needn't be a level. Weight in a distant band can pull a mark far out, and the centre too.", "The shares of the highest filled and the lowest empty state are means over any states that are degenerate with them. Those within 0.3 eV can differ, since a flatter band nearby can outweigh that state.", "The rest of the states lies in shells that aren't named, such as most elements' outer s, or in no orbital, as between the atoms.", "These states are calculated without spin–orbit coupling, which would split Te 5p and Tl 6p."], "caution": "Some of these results are doubtful; see the notes after them.", "structure": {"cell": {"a": 9.711, "c": 9.519}, "sites": [["Tl", "18f", 0.0445, 0.2581, 0.6509], ["Te", "3a", 0, 0, 0], ["O", "18f", 0.0226, 0.2244, 0.399], ["O", "18f", 0.0387, 0.1833, 0.8885]], "relaxed_in": "r²SCAN", "starting_structure": "a measured one from the Crystallography Open Database"}, "values": {"filled_shells": {"Tl 6s": {"electrons_per_atom": 0.8, "centre_eV": -5.01, "lower_mark_eV": -6.2, "upper_mark_eV": -3.2}, "Tl 6p": {"electrons_per_atom": 0.7, "centre_eV": -2.77, "lower_mark_eV": -6.0, "upper_mark_eV": -1.3}, "Te 5s": {"electrons_per_atom": 0.7, "centre_eV": -9.08, "lower_mark_eV": -10.3, "upper_mark_eV": -7.4}, "Te 5p": {"electrons_per_atom": 1.3, "centre_eV": -4.75, "lower_mark_eV": -6.5, "upper_mark_eV": -3.2}, "O 2p": {"electrons_per_atom": 4.9, "centre_eV": -2.07, "lower_mark_eV": -6.0, "upper_mark_eV": -0.3}}, "shares_within_0.3_eV_of_the_valence_band_top_percent": {"O 2p": 94, "Tl 6s": 1, "the rest": 5}, "shares_within_0.3_eV_of_the_conduction_band_bottom_percent": {"Tl 6s": 39, "O 2p": 38, "Te 5s": 3, "Tl 6p": 3, "the rest": 18}, "shares_of_the_highest_filled_state_percent": {"O 2p": 90, "Tl 6s": 1, "the rest": 8}, "shares_of_the_lowest_empty_state_percent": {"O 2p": 42, "Tl 6s": 37, "Te 5s": 3, "Tl 6p": 1, "the rest": 17}}, "ground_state": {"method": "r²SCAN", "program": "our DFT code", "energy_above_hull_meV_per_atom": 0, "magnetic_order": "none"}, "notes_on_the_results": {"notes": ["At the conduction-band bottom the band is so light that few k-points lie near it, so the shares within 0.3 eV of it may be off by 10 points.", "The remaining notes are on the crystal's structure and ground state.", "In r²SCAN, a gap as narrow as this crystal's is often half the real one, or less."]}, "run_times": {"this_property": ["Our DFT code, r²SCAN single point with density of states (19 atoms, 6×6×6 k-mesh, 9×9×9 k-mesh for the density of states): 23 s on 16 vCPUs (AMD EPYC)."]}}